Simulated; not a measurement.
{"material": "amorphous Ta₇₄Si₂₆ oxide", "family": "optical oxide films and glasses", "design": {"base": "Ta", "second": "Si", "second_percent": 26, "third": null, "third_percent": 0, "fourth": null, "fourth_percent": 0}, "nominal_atomic_percent": {"O": 70.33, "Si": 7.72, "Ta": 21.96}, "method": "One cell of this glass, which learned potentials quenched from the melt and DFT then relaxed. One cell's values scatter about the glass's. Springs kept the hot anions from pairing. So fast a quench leaves more disorder than a real glass has, and the composition may really crystallise or unmix. VASP then calculated the cells in r²SCAN+rVV10 at one k-point, without spin. A cell counts as relaxed if no force is over 0.15 eV/Å. A learned potential proposes how the ions follow a strain or a field, and directions in which it slides are pinned. That can leave one cell's modulus a fifth too high. The moduli are Voigt's averages, an upper bound. Neighbours are counted within 1.32 times the cation's usual distance to its three nearest anions, and their means are over the cations. The mean bond length averages each kind of bond's median. The formation energy is from the elements' crystals and molecules, whose runs had their own cutoff and k-meshes, with no correction. The electrons' responses are plain r²SCAN's. The spectrum is of independent electrons on a finer mesh, with the empty bands raised by HSE06's shift. Tauc's line is fitted where α is 30,000 to 200,000 per cm, and no gap is given where it ends well below the cells' lowest transitions. The index is at 633 nm, from ε∞ in a finite field, with that spectrum's dispersion.", "check_against_measurements": {"summary": "Against measurements on dense films and bulk glasses of oxides and oxynitrides, this method's mean error, and its root-mean-square error in a change, were: density 1% low and 5% (45 cases); Young's modulus 18% low and 21% (29 cases); index 1% high and 3% (34 cases); dielectric constant κ 3% low and 37% (76 cases); Tauc gap 13% low and 23% (31 cases, and 1 with no value). Over amorphous materials of all sorts, they were 1% high and 2% for 50 bond lengths, and 1% high and 13% for 53 coordination numbers. No formation energy or thermal conductivity was compared.", "properties": {"density": {"bar": "met", "least_change_taken_as_resolved": "12%"}, "Young's modulus": {"bar": "missed, with an error in a change of 21% (23% among films), against a bar of 11% and 64% for predicting no change", "least_change_taken_as_resolved": "26%"}, "refractive index": {"bar": "missed, with an error in a change of 4.1% among films, against a bar of 3.5% and 19% for predicting no change", "least_change_taken_as_resolved": "7%"}, "dielectric constant κ": {"bar": "missed, with an error in a change of 37% (45% among films), against a bar of 15% and 90% for predicting no change", "least_change_taken_as_resolved": "57%"}, "Tauc gap": {"bar": "missed, with an error in a change of 23%, against a bar of 9% and 39% for predicting no change", "least_change_taken_as_resolved": "26%"}, "mean bond length": {"bar": "missed, with an error in a change of 2.7% among films, against a bar of 2% and 22% for predicting no change", "least_change_taken_as_resolved": "4%"}, "mean coordination number": {"bar": "missed, with an error in a change of 13% (15% among films), against a bar of 10% and 69% for predicting no change", "least_change_taken_as_resolved": "17%"}}}, "atoms_in_the_cell": {"O": 71, "Si": 8, "Ta": 22}, "density_g_per_cm3": 6.147, "youngs_modulus_gpa": 88.773, "mean_coordination": 4.967, "mean_bond_length_angstrom": 1.874, "formation_energy_ev_per_atom": -2.989, "static_dielectric_constant": 12.33, "refractive_index": 1.944, "tauc_gap_ev": 4.861, "bulk_modulus_gpa": 61.314, "shear_modulus_gpa": 35.264, "electronic_dielectric_constant": 3.646, "hse06_gap_between_levels_at_gamma_ev": 4.999, "failures": [], "structure_from_the_learned_potential": {"cubic_cell_side_angstrom": 11.314, "positions_angstrom": {"O": [[0.424, 3.228, 3.886], [8.43, 11.032, 3.011], [6.684, 4.823, 2.328], [9.768, 9.074, 8.354], [2.285, 6.767, 5.715], [5.913, 9.126, 5.518], [8.239, 7.475, 5.966], [5.078, 9.874, 7.933], [11.114, 0.314, 2.506], [4.971, 0.317, 10.042], [1.355, 2.479, 8.825], [5.317, 2.309, 2.732], [5.964, 3.719, 9.478], [7.964, 3.162, 7.74], [7.464, 0.486, 9.983], [4.324, 0.757, 6.19], [0.559, 10.123, 4.521], [11.162, 7.319, 4.614], [6.513, 7.812, 7.878], [7.177, 2.702, 0.272], [7.751, 7.628, 3.293], [7.858, 6.099, 9.451], [2.688, 11.232, 8.572], [5.124, 6.269, 10.061], [9.965, 8.975, 3.069], [2.272, 4.211, 7.076], [9.425, 5.592, 4.043], [9.534, 0.605, 5.388], [3.651, 7.606, 8.191], [7.095, 5.177, 6.502], [9.122, 3.085, 2.503], [3.322, 4.544, 9.337], [10.207, 7.102, 10.159], [9.558, 9.433, 5.389], [4.605, 5.588, 6.75], [3.045, 2.544, 4.333], [9.077, 3.138, 5.415], [0.986, 8.93, 9.625], [2.11, 7.653, 3.272], [3.843, 2.299, 8.294], [6.735, 1.381, 5.17], [9.138, 2.625, 9.935], [7.609, 10.153, 7.108], [0.622, 8.521, 6.9], [0.148, 9.114, 0.948], [8.954, 0.806, 7.793], [7.1, 6.859, 0.808], [1.902, 7.099, 0.533], [5.234, 8.518, 2.799], [9.74, 7.121, 1.364], [6.255, 9.3, 10.235], [2.174, 10.691, 0.796], [0.0, 11.225, 7.482], [6.351, 1.334, 7.849], [3.091, 9.294, 5.039], [4.582, 4.102, 0.287], [4.722, 0.041, 3.691], [9.026, 0.877, 0.83], [4.381, 6.34, 1.879], [8.851, 9.586, 0.806], [5.735, 6.105, 4.366], [2.044, 1.995, 2.045], [0.401, 0.349, 10.555], [9.862, 6.371, 7.614], [6.618, 10.976, 0.932], [11.238, 2.458, 0.614], [1.251, 6.368, 8.444], [2.197, 4.583, 2.676], [3.654, 8.734, 10.688], [9.137, 4.659, 0.358], [5.371, 3.583, 5.246]], "Si": [[5.674, 5.115, 5.649], [6.317, 9.247, 7.076], [6.295, 10.879, 10.633], [4.792, 4.666, 10.065], [8.169, 10.946, 1.414], [2.659, 3.362, 8.366], [1.963, 3.079, 3.284], [10.021, 8.685, 1.466]], "Ta": [[9.528, 10.397, 7.12], [4.574, 0.559, 8.103], [1.274, 8.45, 5.158], [4.914, 8.077, 9.491], [9.923, 3.82, 3.955], [4.686, 9.599, 4.202], [10.116, 10.789, 3.995], [5.922, 3.437, 1.439], [6.225, 6.793, 2.572], [2.579, 6.365, 2.119], [4.86, 1.808, 4.667], [7.33, 2.317, 9.359], [11.129, 7.561, 8.553], [9.275, 7.556, 4.431], [9.404, 2.685, 0.486], [2.822, 6.088, 7.281], [0.913, 0.798, 1.133], [1.027, 0.609, 8.836], [8.72, 6.356, 11.195], [8.065, 1.803, 6.43], [7.972, 6.419, 7.571], [1.785, 8.964, 11.253]]}}, "structure_relaxed_by_dft": {"cubic_cell_side_angstrom": 11.3, "positions_angstrom": {"O": [[0.406, 3.231, 3.898], [8.4, 11.04, 3.007], [6.695, 4.84, 2.328], [9.72, 9.043, 8.364], [2.264, 6.761, 5.705], [5.913, 9.129, 5.511], [8.249, 7.461, 5.972], [5.083, 9.842, 7.943], [11.095, 0.318, 2.517], [4.991, 0.363, 10.005], [1.364, 2.427, 8.807], [5.311, 2.324, 2.735], [5.938, 3.69, 9.447], [7.972, 3.177, 7.747], [7.486, 0.461, 9.953], [4.373, 0.643, 6.136], [0.552, 10.132, 4.526], [11.162, 7.336, 4.546], [6.525, 7.791, 7.867], [7.184, 2.687, 0.255], [7.729, 7.666, 3.292], [7.861, 6.101, 9.451], [2.723, 11.199, 8.546], [5.103, 6.238, 10.024], [9.954, 8.992, 3.07], [2.23, 4.219, 7.061], [9.404, 5.595, 4.031], [9.495, 0.623, 5.398], [3.656, 7.618, 8.152], [7.093, 5.159, 6.473], [9.082, 3.062, 2.484], [3.3, 4.477, 9.342], [10.207, 7.104, 10.173], [9.522, 9.433, 5.386], [4.596, 5.572, 6.75], [3.034, 2.534, 4.386], [9.016, 3.136, 5.399], [0.98, 8.972, 9.597], [2.147, 7.682, 3.264], [3.841, 2.289, 8.162], [6.726, 1.365, 5.133], [9.141, 2.616, 9.925], [7.595, 10.17, 7.114], [0.58, 8.501, 6.886], [0.118, 9.122, 0.92], [8.965, 0.819, 7.806], [7.079, 6.862, 0.811], [1.868, 7.099, 0.53], [5.211, 8.519, 2.817], [9.721, 7.108, 1.401], [6.244, 9.29, 10.224], [2.202, 10.651, 0.861], [0.003, 11.184, 7.481], [6.366, 1.334, 7.807], [3.078, 9.308, 5.07], [4.594, 4.106, 0.308], [4.685, 0.06, 3.623], [9.021, 0.859, 0.802], [4.377, 6.355, 1.852], [8.802, 9.561, 0.809], [5.716, 6.102, 4.36], [2.057, 2.002, 2.095], [0.456, 0.327, 10.579], [9.875, 6.352, 7.621], [6.591, 10.981, 0.927], [11.26, 2.452, 0.616], [1.27, 6.381, 8.471], [2.221, 4.588, 2.721], [3.639, 8.716, 10.666], [9.146, 4.648, 0.355], [5.367, 3.57, 5.238]], "Si": [[5.666, 5.103, 5.641], [6.323, 9.226, 7.068], [6.291, 10.875, 10.608], [4.775, 4.636, 10.053], [8.145, 10.939, 1.408], [2.643, 3.334, 8.325], [1.956, 3.09, 3.333], [9.991, 8.681, 1.469]], "Ta": [[9.513, 10.382, 7.127], [4.571, 0.54, 8.049], [1.275, 8.463, 5.146], [4.911, 8.063, 9.474], [9.881, 3.81, 3.948], [4.669, 9.622, 4.21], [10.08, 10.79, 4.0], [5.948, 3.439, 1.442], [6.203, 6.803, 2.573], [2.57, 6.365, 2.117], [4.868, 1.795, 4.63], [7.332, 2.301, 9.357], [11.122, 7.566, 8.556], [9.264, 7.546, 4.412], [9.42, 2.673, 0.493], [2.812, 6.087, 7.271], [0.952, 0.797, 1.171], [1.045, 0.557, 8.839], [8.714, 6.353, 11.196], [8.029, 1.792, 6.442], [7.979, 6.388, 7.563], [1.775, 8.963, 11.248]]}}, "run_times": ["melt and quench on the learned potential PET-MAD-S 1.6 (with VASP's single points, to correct its pressure), 6 runs (98 to 101 atoms): 5,608 to 10,074 s each on 4 vCPUs (AMD EPYC).", "r²SCAN+rVV10 relaxation in VASP, 6 runs (98 to 101 atoms): 657 to 2,163 s each on 16 vCPUs (AMD EPYC).", "r²SCAN response to a field in VASP, 4 runs (98 to 101 atoms): 2,990 to 4,111 s each on 16 vCPUs (AMD EPYC).", "r²SCAN+rVV10 force constants in VASP, 4 runs (98 to 101 atoms): 692 to 1,414 s each on 16 vCPUs (AMD EPYC).", "r²SCAN+rVV10 elastic constants in VASP, 6 runs (98 to 101 atoms): 1,096 to 1,799 s each on 16 vCPUs (AMD EPYC).", "HSE06 levels in VASP, 4 runs (98 to 101 atoms): 207 to 338 s each on 16 vCPUs (AMD EPYC, Intel Xeon).", "r²SCAN optical spectrum in VASP, 4 runs (98 to 101 atoms): 714 to 1,003 s each on 16 vCPUs (AMD EPYC).", "r²SCAN response to a field in VASP (again, by damped steps, as the Born charges had missed their sum rule), 2 runs (98 to 101 atoms): 3,726 to 3,909 s each on 16 vCPUs (AMD EPYC)."]}